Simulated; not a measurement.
{"formula": "LaS", "space_group": "Fm-3m", "property": "the elastic constants, and the bulk, shear and Young's moduli", "method": {"name": "small strains, starting from the crystal as relaxed in rev-vdW-DF2", "program": "VASP 6.6.1", "run_in": "rev-vdW-DF2", "as_run": ["VASP strained the relaxed crystal, in rev-vdW-DF2."], "in_general": "The cell is strained slightly along each independent direction, its atoms are relaxed, and the elastic constants are read from the stresses, in the ground state's own method and magnetic order. The moduli are Hill's means for a dense polycrystal at 0 K. They say how a perfect crystal gives at first, and nothing of when it yields or breaks. Our DFT code, VASP or ABINIT gives the forces and stresses, and our own scripts fit the constants to them. Outside our DFT code they also relax the atoms, and they correct VASP's stress for its cutoff."}, "notes": ["VASP strained the relaxed crystal, in rev-vdW-DF2."], "caution": "Some of these results are doubtful; see the notes after them.", "structure": {"cell": {"a": 5.85}, "sites": [["La", "4a", 0, 0, 0], ["S", "4b", 0.5, 0.5, 0.5]], "relaxed_in": "rev-vdW-DF2", "starting_structure": "a measured one from the Crystallography Open Database"}, "values": {"bulk_modulus_in_GPa": 86, "shear_modulus_in_GPa": 41, "Young's_modulus_in_GPa": 107}, "notes_on_the_results": {"notes": ["Elastic constants in GPa (atoms relaxed under strains of about 2%): C₁₁ = 211, C₁₂ = 23.0, C₄₄ = 22.0.", "A polycrystal, by Hill's mean: bulk modulus 85.7 GPa, shear modulus 41.3 GPa, Young's modulus 107 GPa, Poisson's ratio 0.29. The crystal is so anisotropic that the mean is only a rough guide, since Reuss's and Voigt's bounds put the shear modulus between 31.8 and 50.9 GPa."]}, "run_times": {"this_calculation": ["The learned potential PET-OMat, finite-difference Hessian to precondition DFT's relaxation, 2 runs (2 atoms): 1 s each on 4 vCPUs (AMD EPYC).", "VASP, rev-vdW-DF2 relaxation in a fixed cell for the elastic constants, 2 runs (2 atoms, 20×20×20 k-mesh, 1 step): 67 s to 2.2 min each on 16 vCPUs.", "Together these used 54 vCPU-minutes."]}}